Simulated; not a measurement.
{"formula": "NaSbSe2", "space_group": "C2/c", "property": "orbital make-up of the electronic states", "method": {"name": "r²SCAN+rVV10, with Löwdin's projections of the states", "program": "our DFT code", "known_error": "In our tests on 61 crystals, our DFT code and VASP agreed within 0.05 eV on a centre and 1 point on a share nine times in ten, but another choice of orbitals often changes a share by 10 to 60% of itself, and typically moves a centre by 0.1 eV, or by 0.3 for an early metal's d and 0.7 for a metal's p."}, "notes": ["Our DFT code projects the states on free atoms' orbitals, made orthogonal by Löwdin's method, and our own script averages over energy, so counts and shares are approximate.", "A shell's centre is the mean energy of the middle 80% of its filled states, over all its element's atoms, and its marks are the means around their 10% and 90% points. Its count includes its share of the bonds, so a formally empty shell has one too.", "Energies are from the valence-band top, and states are counted down to −17 eV. A shell may have gaps between its marks, so its centre is a mean and needn't be a level. Weight in a distant band can pull a mark far out, and the centre too.", "The shares of the highest filled and the lowest empty state are means over any states that are degenerate with them. Those within 0.3 eV can differ, since a flatter band nearby can outweigh that state.", "The rest of the states lies in shells that aren't named, such as most elements' outer s, or in no orbital, as between the atoms. Most metals' empty p shells aren't projected on, so their neighbours' counts and shares take in part of that weight.", "These states are calculated without spin–orbit coupling, which would split Sb 5p and Se 4p.", "The remaining notes are on the crystal's structure and ground state.", "Without spin–orbit coupling, a narrow gap in r²SCAN+rVV10 of a compound of Sb, Te, Hg or Tl can be too wide as well as too narrow."], "caution": "The crystal's structure or ground state is in some doubt; see the notes after the results.", "structure": {"cell": {"a": 8.36, "b": 8.52, "c": 7.147, "beta": 123.85}, "sites": [["Na", "4e", 0, 0.136, 0.25], ["Sb", "4e", 0, 0.6003, 0.25], ["Se", "8f", 0.2311, 0.4018, 0.2384]], "relaxed_in": "r²SCAN+rVV10", "starting_structure": "a calculated one from the Alexandria database"}, "values": {"filled_shells": {"Sb 5s": {"electrons_per_atom": 1.8, "centre_eV": -8.81, "lower_mark_eV": -13.5, "upper_mark_eV": -2.1}, "Sb 5p": {"electrons_per_atom": 2.5, "centre_eV": null, "lower_mark_eV": null, "upper_mark_eV": -1.7}, "Se 4p": {"electrons_per_atom": 4.7, "centre_eV": -2.59, "lower_mark_eV": -5.3, "upper_mark_eV": -1.1}}, "shares_within_0.3_eV_of_the_valence_band_top_percent": {"Se 4p": 61, "Sb 5p": 19, "Sb 5s": 17, "the rest": 3}, "shares_within_0.3_eV_of_the_conduction_band_bottom_percent": {"Sb 5p": 56, "Se 4p": 26, "Sb 5s": 6, "the rest": 11}, "shares_of_the_highest_filled_state_percent": {"Se 4p": 66, "Sb 5s": 20, "Sb 5p": 12, "the rest": 2}, "shares_of_the_lowest_empty_state_percent": {"Sb 5p": 57, "Se 4p": 25, "Sb 5s": 6, "the rest": 11}}, "ground_state": {"method": "r²SCAN+rVV10", "program": "our DFT code", "energy_above_hull_meV_per_atom": 0, "magnetic_order": "none"}, "notes_on_the_results": {"notes": ["Part of Sb 5p lies far down, among the s bands, which pull its lower mark down to −11.0 eV, and can pull its centre too, which comes out at −4.25 eV, so neither is given as a value.", "The remaining notes are on the crystal's structure and ground state.", "Learned potentials relaxed some other structures of this formula and put them higher, and DFT didn't calculate them, so one may still be lower."]}, "run_times": {"this_property": ["Our DFT code, r²SCAN+rVV10 single point with density of states (8 atoms, 180 k-points, 1,210-point k-mesh for the density of states): 23 s on 16 vCPUs (AMD EPYC)."]}}